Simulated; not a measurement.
{"formula": "NiGe2", "space_group": "Cmce", "property": "vacancy", "of": {"defect": "Ni vacancy", "charge": 0}, "method": {"name": "r²SCAN supercell, relaxed in a fixed cell", "program": "dft", "known_error": "In 25 pure metals the vacancy's energy was 0.3 eV from the measured one on average and up to 1.1 eV off; no alloy or metallic compound was checked, and of magnetic compounds only two oxides, whose O vacancies were 0.3 and 0.9 eV too high."}, "notes": ["It is in a supercell of 72 atoms that repeats every 10.8 Å.", "In the compound the chemical potential of Ni is at most its element's, and wherever it is lower, the vacancy costs less by as much.", "The remaining notes are on the crystal's structure and ground state.", "A real form can lie above another if it is made at high pressure or temperature. DFT can also misrank two forms, as r²SCAN puts rutile above anatase, and hcp Co above bcc."], "structure": {"cell": {"a": 10.806, "b": 5.74, "c": 5.731}, "sites": [["Ni", "8d", 0.1156, 0, 0], ["Ge", "8e", 0.25, 0.2445, 0.25], ["Ge", "8f", 0, 0.1546, 0.3434]], "relaxed_in": "r²SCAN", "starting_structure": "a calculated one from the Materials Project"}, "values": {"formation_energy_with_its_atom_put_in_its_element_eV": 1.27, "the_same_with_no_atom_moved_eV": 1.4, "element_as": "ferromagnetic fcc Ni (space group Fm-3m)", "change_of_net_moment_muB": 0.0}, "ground_state": {"method": "r²SCAN", "program": "dft", "energy_above_hull_meV_per_atom": 89, "magnetic_order": "none"}, "notes_on_the_results": {"notes": ["Relaxing moves the nearest atoms: 8 Ge by 0.05 Å inwards on average; 1 Ni by 0.10 Å inwards.", "A learned potential (PET-OMat) gave DFT its first guess, and found no other low minimum by pushing the atoms around this vacancy.", "The remaining notes are on the crystal's structure and ground state.", "Another structure of this formula, one built by analogy with a form of NiSi₂, in space group Fm-3m, lies 26 meV per atom below the crystal."]}, "run_times": {"this_property": ["The learned potential PET-OMat, relaxations of a supercell with a vacancy (71 atoms, 1 defect position): 27 s on 16 vCPUs (Intel Xeon).", "r²SCAN relaxation in a fixed cell, 2 runs (16 k-points, 4 steps): 63 s (71 atoms) and 70 s (72 atoms) on 16 vCPUs (AMD EPYC).", "r²SCAN single point, 5 runs: from 17 s (12 atoms, 864 k-points) to 5.3 min (71 atoms, 144 k-points) on 16 vCPUs (AMD EPYC), summing to 12 min.", "r²SCAN single point (12 atoms, 96 k-points): 10 s on 4 vCPUs (AMD EPYC).", "Together these used 3.9 vCPU-hours.", "Its runs, timed or not, include those on the perfect crystal, but not any shared ones behind its element's energy."]}}